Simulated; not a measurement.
{"formula": "SbSI", "space_group": "Pnma", "property": "lattice thermal conductivity", "of": {"temperature_K": 300}, "method": {"name": "harmonic phonons by finite displacements in r²SCAN+rVV10", "program": "Our DFT code for the forces and phonopy 4.13 for the interpolation, with our own scripts for the force constants and sums", "known_error": "In our tests of r²SCAN, 11 of 136 crystals with a measured structure had an imaginary mode, and in 7 crystals whose lowest mode was at 20i to 73i cm⁻¹, VASP's lay within 9 cm⁻¹ of it."}, "notes": ["The values leave out spin–orbit coupling.", "The remaining notes are on the crystal's structure and ground state.", "The gap in r²SCAN+rVV10 is typically 20 to 30% too narrow, by our tests.", "With spin–orbit coupling a gap in r²SCAN+rVV10 is usually too narrow, so it needn't be nearer the real one than the gap without."], "values": {"conductivity_W_per_m_K": null}, "structure": {"cell": {"a": 10.133, "b": 4.073, "c": 9.502}, "sites": [["Sb", "4c", 0.1377, 0.25, 0.0814], ["S", "4c", 0.0247, 0.25, 0.8486], ["I", "4c", 0.1668, 0.25, 0.4488]], "relaxed_in": "r²SCAN+rVV10", "starting_structure": "a calculated one from the Materials Project"}, "ground_state": {"method": "r²SCAN+rVV10", "program": "our DFT code", "energy_above_hull_meV_per_atom": 37, "magnetic_order": "none"}, "notes_on_the_results": {"notes": ["No conductivity was calculated, since the Boltzmann equation needs every phonon to be real.", "There are imaginary modes at 2 of the 8 wavevectors that were calculated. The lowest calculated mode is 9i cm⁻¹ at Γ. It has 50% of its kinetic energy on I, 38% on Sb and 12% on S, and moves the atoms mostly along b. So the crystal would probably distort at 0 K, unless zero-point motion prevents it. Heat can make such a structure stable, which harmonic phonons can't show.", "The remaining notes are on the crystal's structure and ground state.", "The crystal lies 37 meV per atom above another structure of this formula, a measured one (COD 1537520) in space group Pnma too, whose strongest bonds, judged by their lengths, form chains."]}, "run_times": {"this_property": ["Our DFT code, r²SCAN+rVV10 single point (12 atoms, 64 k-points): 17 s on 4 vCPUs (Intel Xeon).", "Our DFT code, r²SCAN+rVV10 single point, 50 runs: from 7 s (12 atoms, 64 k-points) to 43 s (24 atoms, 32 k-points) on 16 vCPUs, summing to 17 min.", "Our DFT code, r²SCAN DFPT permittivity and Born charges with their ground state (12 atoms, 40 k-points, further k-points of its own for the field's response): 27 s on 16 vCPUs (AMD EPYC).", "phonopy, phonon spectrum and thermal properties from given force constants (12 atoms): 3 s on 4 vCPUs (Intel Xeon).", "phonopy, phonon density of states from given force constants (12 atoms): 2 s on 4 vCPUs (Intel Xeon).", "Together these used 4.7 vCPU-hours."]}}